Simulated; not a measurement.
{"formula": "Ti6Fe7Al16", "space_group": "Fm-3m", "property": "magnetic ground state among collinear orders", "method": {"name": "r²SCAN", "program": "dft", "known_error": "On metals of V to Ni other than oxides and halides in our tests, it told rightly whether a magnet has a net moment or is an antiferromagnet in 82 of 96, made strong magnets' net moments 14% too large on average, and gave moments to 13 of 22 that have no magnetic order. Its competing phases and elements may have used any of our builds. Put on one zero, their energies agreed within 0.13 meV per atom in nine of ten, but about one magnetic run in fifty ended in another state."}, "notes": ["The moments are spins alone, and a site's is that within a sphere whose radius is about 0.4 of its atom's shortest bond.", "A label such as Fe1 counts that element's sites, in the structure's order.", "The polarisation is averaged over about 0.1 eV.", "Moments that are too large can reverse the polarisation's sign, as they do in iron.", "r²SCAN puts the magnetic metals Cr, Fe and Co too low in energy beside many of their compounds, so one that has been made can seem unstable, most of all where that element is among its competing phases.", "In our tests r²SCAN made most magnetic metals' net moments too large, a few by over half. A weak moment can be several times too large, and even a large one may not be real."], "caution": "Some of these results are doubtful; see the notes after them.", "structure": {"cell": {"a": 11.856}, "sites": [["Ti", "24e", 0.2953, 0, 0], ["Fe", "4a", 0, 0, 0], ["Fe", "24d", 0, 0.25, 0.25], ["Al", "32f", 0.1188, 0.1188, 0.1188], ["Al", "32f", 0.3408, 0.3408, 0.3408]], "relaxed_in": "r²SCAN", "starting_structure": "a calculated one from the Materials Project"}, "values": {"magnetic_order": "ferrimagnetic", "kind_of_order_is_decided_in_this_method": true, "net_moment_μB_per_formula_unit": 3.35, "magnetisation_T": 0.094, "site_moments_μB": {"Ti": [0.26, 0.19], "Fe1": -1.4, "Fe2": [1.84, -2.12]}, "spin_polarisation_at_fermi_level_percent": 4, "list_of_orders": [{"order": "the ground state's order (spins opposed in 2/3 of the Fe1–Fe2 pairs at 4.19 Å and 2/3 of the Fe2–Fe2 pairs at 4.19 Å)", "energy_meV_per_magnetic_atom": -89}, {"order": "spins opposed in 1/3 of the Fe1–Fe2 pairs at 4.19 Å and 2/3 of the Fe2–Fe2 pairs at 4.19 Å", "energy_meV_per_magnetic_atom": -76}, {"order": "spins opposed in half of the Fe1–Fe2 pairs at 4.19 Å and 2/3 of the Fe2–Fe2 pairs at 4.19 Å", "energy_meV_per_magnetic_atom": -71}, {"order": "spins opposed in all of the Fe1–Fe2 pairs at 4.19 Å and none of the Fe2–Fe2 pairs at 4.19 Å", "energy_meV_per_magnetic_atom": -27}, {"order": "parallel spins", "energy_meV_per_magnetic_atom": 0}]}, "ground_state": {"method": "r²SCAN", "program": "dft", "energy_above_hull_meV_per_atom": 51}, "notes_on_the_results": {"notes": ["By their coarse meshes of k-points, the list's energies can be several meV off.", "Spins are opposed in 2/3 of the Fe1–Fe2 pairs at 4.19 Å and in 2/3 of the Fe2–Fe2 pairs at 4.19 Å.", "This is the lowest state found from 28 collinear starts. The list's distances and energies, per Fe, are from rougher runs with fewer k-points, on one structure close to the final one. With the two compared states relaxed and with the full k-points, this state lies 84 meV per Fe below parallel spins. The list leaves out further states, from −56 up.", "By our own fit to the orders' energies, the couplings compete. So a non-collinear order, which this search leaves out, is likely to be lower.", "In its magnetic order, a distortion strains the crystal by up to 0.8% and shifts atoms by up to 0.05 Å, which is averaged out in the structure that is given."]}}